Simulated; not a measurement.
{"material": "Ag(111) on LiTaO₃(11−20) (lithium niobate structure)", "family": "metal films on oxides and halides", "design": {"metal": "Ag(111)", "substrate": "LiTaO3(11-20)"}, "interface": "Ag(111) on LiTaO₃(11−20) (lithium niobate structure)", "metal_structure": "fcc", "model": "A clean film on a clean face, at 0 K. It is strained to a common cell with at least six of its atoms to a layer, and never to a smaller one or a multiple of that, even where the two lattices match, so it usually meets the face at many different sites. The work of adhesion is the work to part them, or twice the metal's surface energy if that is less. The contact angle follows from it by the Young–Dupré equation.", "method": "r²SCAN+rVV10 with PAW, in the DFT code. The learned potential PET-MAD searched for the face's reconstruction and the film's placing, and DFT relaxed the lowest that it found, with the ceramic's lower half held and the film's outer layers rigid. There is no dipole correction. The search had left different reconstructions on the slab's top and its underside, and the film was laid on each. The first is the top's, and the second is the underside's, copied to the top. The work is counted from the more stable interface, which is the first, to the lower of the two bare slabs and of the two free films. The structures, the distances and the work before the sides relax are that interface's. The ceramic's surface energy is that of a slab with the lower of those two reconstructions on both sides, by r²SCAN+rVV10, with its own PAW datasets and a smooth cutoff centred on 540 eV. Each material's crystal, the ceramic's surface energy and the metal's were calculated once beforehand, and aren't among this design's timed runs. The crystals are from the DFT code, and a surface energy whose method isn't given above is from the DFT code.", "check_against_measurements": {"summary": "The work of adhesion was compared with published wetting, mostly read at second hand (Harding 1970, Ogino 1973, Li 1992, Gladkikh 2015, and others). Nearly all is of liquid drops, whose works were divided by 0.78, the median ratio of the liquids' measured tensions to the calculated surface energies. On 46 pairs, changes were 0.73 J/m² off, against 0.84 for predicting none, but changes of substrate alone were no better than predicting none, and Fe, Co and Ni on silica came out about 1 J/m² too low. So the least change is supported only for a change of metal. A single contact angle, fitted to all pairs, does better, at 0.60. Pairs that reacted in the laboratory were left out, though some are allowed here, such as Ti on MgO. The angle was not scored, and the height and the barrier are unchecked. Three pairs that were found later, on Y₂O₃ and BaTiO₃, were missed by 0.4 to 0.6 J/m², and leave those figures nearly as they are. Only 16 of the listed crystals were compared, so the rest are unchecked, as are films of Sb, Bi and compounds.", "properties": {"work of adhesion": {"bar": "missed, with an error in a change of 0.73 J/m² where at most 0.45 was allowed, and 73% of signs right where 80% were needed", "least_change_taken_as_resolved": "0.8 J/m²"}}, "failed": {"a work of adhesion's change between two substrates": "an error in a change of 0.68 J/m², against a bar of 0.45 and 0.60 for predicting no change"}}, "warnings": ["There is no Hubbard U, and no spin unless the metal is a magnet, so electrons that pass to the oxide's cations are poorly described."], "caution": "Some of these results are doubtful; see the notes after them.", "work_of_adhesion_J_per_m2": 0.49, "work_to_part_J_per_m2": 0.49, "work_to_part_before_sides_relax_J_per_m2": 0.82, "work_to_part_by_PET_MAD_J_per_m2": null, "given_back_as_sides_relax_J_per_m2": null, "contact_angle_degrees": 127, "metal_surface_energy_J_per_m2": 1.24, "ceramic_surface_energy_mean_of_both_faces_J_per_m2": 1.48, "first_layer_above_highest_ceramic_atom_angstrom": 2.15, "first_layer_to_nearest_ceramic_atom": {"Ag–O": {"least_angstrom": 2.3, "mean_angstrom": 2.77, "film_atoms": 11, "film_atoms_near_the_least": 5, "near_means_within_angstrom": 0.35}, "Ag–Li": {"least_angstrom": 3.11, "mean_angstrom": 3.52, "film_atoms": 11, "film_atoms_near_the_least": 6, "near_means_within_angstrom": 0.35}, "Ag–Ta": {"least_angstrom": 3.18, "mean_angstrom": 3.58, "film_atoms": 11, "film_atoms_near_the_least": 5, "near_means_within_angstrom": 0.35}}, "in_the_top_angstrom_of_a_cell_of_the_bare_face": "3 O, 2 Li and 1 Ta, for the reconstruction under the film", "area_angstrom2": 81.3, "film_principal_strains": [0.0537, -0.0247], "angle_as_laid_between_film_shortest_in_plane_bond_and_face_shortest_repeat_degrees": 13.1, "k_mesh": [4, 3, 1], "electron_barrier_with_HSE06_edges_eV": 1.34, "ceramic_HSE06_gap_on_its_mesh_eV": 5.5, "barrier_range_over_the_middle_atoms_eV": 0.79, "barrier_definition": "The bulk's HSE06 conduction edge, lined up on the electrostatic potential at the slab's middle atoms, less the slab's r²SCAN+rVV10 Fermi level. The range is the span of those atoms' line-ups. That span is between single sites of a thin, relaxed slab, and isn't the mean's error. In 173 test designs the innermost atoms alone moved the mean by at most about 0.25 eV.", "crystals": ["LiTaO₃ is indexed in R3c, with a = 5.116 Å, c = 13.763 Å, as DFT relaxed it. It started from the Crystallography Open Database's entry 2101846, which PET-MAD relaxed first."], "structure_relaxed_by_PET_MAD": {"cell_angstrom": [[-7.479, 0.0, 0.0], [-0.963, -10.87, 0.0], [0.0, 0.0, 30.759]], "elements": ["O", "O", "O", "O", "O", "O", "Li", "Li", "Li", "Li", "Ta", "Ta", "Ta", "Ta", "O", "O", "O", "O", "O", "O", "O", "O", "O", "O", "O", "O", "Li", "Li", "Li", "Li", "Ta", "Ta", "Ta", "Ta", "O", "O", "O", "O", "O", "O", "O", "O", "O", "O", "O", "O", "Li", "Li", "Li", "Li", "Ta", "Ta", "Ta", "Ta", "O", "O", "O", "O", "O", "O", "O", "O", "O", "O", "O", "O", "Li", "Li", "Li", "Li", "Ta", "Ta", "Ta", "Ta", "O", "O", "O", "O", "O", "O", "Ag", "Ag", "Ag", "Ag", "Ag", "Ag", "Ag", "Ag", "Ag", "Ag", "Ag", "Ag", "Ag", "Ag", "Ag", "Ag", "Ag", "Ag", "Ag", "Ag", "Ag", "Ag", "Ag", "Ag", "Ag", "Ag", "Ag", "Ag", "Ag", "Ag", "Ag", "Ag", "Ag", "Ag", "Ag", "Ag", "Ag", "Ag", "Ag", "Ag", "Ag", "Ag", "Ag", "Ag"], "positions_angstrom": [[-5.947, -5.289, 5.868], [-6.428, -10.724, 5.868], [-0.573, -0.55, 6.548], [-1.054, -5.984, 6.548], [-7.687, -3.07, 6.185], [-8.168, -8.505, 6.185], [-6.702, -1.518, 5.5], [-7.184, -6.953, 5.5], [-4.035, -0.266, 7.16], [-4.516, -5.701, 7.16], [-1.447, -2.094, 7.436], [-1.928, -7.529, 7.436], [-7.146, -4.715, 7.097], [-7.628, -10.15, 7.097], [-3.223, -1.953, 7.128], [-3.704, -7.388, 7.128], [-5.798, -0.723, 8.332], [-6.279, -6.158, 8.332], [-1.393, -3.904, 8.319], [-1.874, -9.339, 8.319], [-1.125, -1.261, 9.078], [-1.606, -6.696, 9.078], [-6.229, -3.633, 8.541], [-6.71, -9.068, 8.541], [-3.891, -4.957, 9.152], [-4.372, -10.392, 9.152], [-4.778, -2.41, 8.436], [-5.259, -7.844, 8.436], [-7.641, -2.754, 9.97], [-8.123, -8.188, 9.97], [-5.816, -5.142, 9.916], [-6.298, -10.577, 9.916], [-2.151, -4.906, 9.919], [-2.632, -10.341, 9.919], [-7.619, -4.917, 10.551], [-8.1, -10.352, 10.551], [-2.277, -3.256, 10.812], [-2.758, -8.691, 10.812], [-4.946, -1.303, 10.899], [-5.432, -6.739, 10.903], [-5.154, -4.042, 11.487], [-5.638, -9.473, 11.489], [-2.049, -0.498, 11.576], [-2.538, -5.933, 11.576], [-7.384, -2.253, 11.868], [-7.866, -7.682, 11.874], [-7.469, 0.002, 12.343], [-7.939, -5.441, 12.341], [-3.768, -0.065, 12.452], [-4.246, -5.493, 12.469], [-1.845, -2.214, 12.467], [-2.33, -7.645, 12.474], [-5.545, -2.461, 12.432], [-6.025, -7.894, 12.433], [-3.653, -2.191, 13.105], [-4.137, -7.619, 13.114], [-5.874, -0.573, 13.309], [-6.348, -6.003, 13.32], [-1.448, -4.002, 13.33], [-1.939, -9.419, 13.351], [-1.226, -1.312, 14.142], [-1.697, -6.743, 14.143], [-5.921, -3.229, 14.191], [-6.407, -8.666, 14.199], [-3.93, -5.042, 14.427], [-4.42, -10.472, 14.38], [-3.968, -2.494, 15.121], [-4.505, -7.978, 15.135], [-7.573, -2.63, 15.115], [-8.041, -8.041, 15.124], [-5.864, -5.189, 14.897], [-6.353, -10.628, 14.885], [-2.031, -4.848, 14.88], [-2.531, -10.301, 14.88], [-7.637, -4.769, 15.597], [-8.133, -10.244, 15.584], [-2.469, -3.404, 15.935], [-3.017, -8.93, 16.019], [-4.998, -1.134, 16.029], [-5.526, -6.586, 16.041], [-6.51, -6.986, 18.196], [-8.696, -8.919, 18.231], [-8.37, -11.882, 18.234], [-6.927, -3.978, 18.232], [-11.317, -7.945, 18.198], [-10.972, -10.922, 18.247], [-10.537, -13.839, 18.19], [-9.14, -5.994, 18.219], [-6.082, -9.868, 18.286], [-13.212, -12.868, 18.212], [-11.76, -4.967, 18.22], [-5.969, -5.377, 20.546], [-8.156, -7.346, 20.554], [-7.766, -10.319, 20.576], [-7.348, -13.281, 20.554], [-10.808, -6.367, 20.548], [-10.39, -9.327, 20.568], [-9.989, -12.314, 20.551], [-8.61, -4.376, 20.552], [-13.0, -8.315, 20.567], [-12.617, -11.317, 20.574], [-12.201, -14.255, 20.53], [-5.409, -3.804, 22.906], [-7.624, -5.781, 22.906], [-7.206, -8.745, 22.906], [-6.789, -11.71, 22.906], [-10.256, -4.793, 22.906], [-9.839, -7.757, 22.906], [-9.421, -10.722, 22.906], [-9.004, -13.686, 22.906], [-12.471, -6.769, 22.906], [-12.053, -9.734, 22.906], [-11.636, -12.698, 22.906], [-6.607, -7.098, 25.259], [-8.822, -9.075, 25.259], [-8.405, -12.039, 25.259], [-7.024, -4.134, 25.259], [-11.454, -8.086, 25.259], [-11.037, -11.051, 25.259], [-10.62, -14.016, 25.259], [-9.239, -6.11, 25.259], [-6.19, -10.063, 25.259], [-13.252, -13.027, 25.259], [-11.872, -5.122, 25.259]]}, "structure_relaxed_by_DFT": {"cell_angstrom": [[-7.479, 0.0, 0.0], [-0.963, -10.87, 0.0], [0.0, 0.0, 30.759]], "elements": ["O", "O", "O", "O", "O", "O", "Li", "Li", "Li", "Li", "Ta", "Ta", "Ta", "Ta", "O", "O", "O", "O", "O", "O", "O", "O", "O", "O", "O", "O", "Li", "Li", "Li", "Li", "Ta", "Ta", "Ta", "Ta", "O", "O", "O", "O", "O", "O", "O", "O", "O", "O", "O", "O", "Li", "Li", "Li", "Li", "Ta", "Ta", "Ta", "Ta", "O", "O", "O", "O", "O", "O", "O", "O", "O", "O", "O", "O", "Li", "Li", "Li", "Li", "Ta", "Ta", "Ta", "Ta", "O", "O", "O", "O", "O", "O", "Ag", "Ag", "Ag", "Ag", "Ag", "Ag", "Ag", "Ag", "Ag", "Ag", "Ag", "Ag", "Ag", "Ag", "Ag", "Ag", "Ag", "Ag", "Ag", "Ag", "Ag", "Ag", "Ag", "Ag", "Ag", "Ag", "Ag", "Ag", "Ag", "Ag", "Ag", "Ag", "Ag", "Ag", "Ag", "Ag", "Ag", "Ag", "Ag", "Ag", "Ag", "Ag", "Ag", "Ag"], "positions_angstrom": [[-5.947, -5.289, 5.868], [-6.428, -10.724, 5.868], [-0.573, -0.55, 6.548], [-1.054, -5.984, 6.548], [-7.687, -3.07, 6.185], [-8.168, -8.505, 6.185], [-6.702, -1.518, 5.5], [-7.184, -6.953, 5.5], [-4.035, -0.266, 7.16], [-4.516, -5.701, 7.16], [-1.447, -2.094, 7.436], [-1.928, -7.529, 7.436], [-7.146, -4.715, 7.097], [-7.628, -10.15, 7.097], [-3.223, -1.953, 7.128], [-3.704, -7.388, 7.128], [-5.798, -0.723, 8.332], [-6.279, -6.158, 8.332], [-1.393, -3.904, 8.319], [-1.874, -9.339, 8.319], [-1.125, -1.261, 9.078], [-1.606, -6.696, 9.078], [-6.229, -3.633, 8.541], [-6.71, -9.068, 8.541], [-3.891, -4.957, 9.152], [-4.372, -10.392, 9.152], [-4.778, -2.41, 8.436], [-5.259, -7.844, 8.436], [-7.641, -2.754, 9.97], [-8.123, -8.188, 9.97], [-5.816, -5.142, 9.916], [-6.298, -10.577, 9.916], [-2.151, -4.906, 9.919], [-2.632, -10.341, 9.919], [-7.619, -4.917, 10.551], [-8.1, -10.352, 10.551], [-2.277, -3.256, 10.812], [-2.758, -8.691, 10.812], [-4.94, -1.347, 10.799], [-5.425, -6.785, 10.797], [-5.12, -4.063, 11.46], [-5.604, -9.497, 11.464], [-2.03, -0.513, 11.546], [-2.525, -5.941, 11.547], [-7.377, -2.284, 11.834], [-7.863, -7.712, 11.834], [-7.557, 0.021, 12.381], [-8.03, -5.407, 12.389], [-3.707, -0.057, 12.516], [-4.206, -5.493, 12.517], [-1.813, -2.232, 12.524], [-2.301, -7.649, 12.518], [-5.53, -2.451, 12.361], [-6.016, -7.885, 12.363], [-3.661, -2.114, 13.048], [-4.15, -7.546, 13.057], [-5.875, -0.544, 13.247], [-6.342, -5.961, 13.236], [-1.571, -4.019, 13.36], [-2.081, -9.448, 13.346], [-1.161, -1.25, 14.075], [-1.636, -6.686, 14.068], [-5.841, -3.272, 14.074], [-6.348, -8.717, 14.07], [-3.982, -5.219, 14.658], [-4.477, -10.649, 14.623], [-4.111, -2.4, 15.014], [-4.616, -7.868, 15.019], [-7.282, -2.411, 15.152], [-7.746, -7.802, 15.166], [-5.943, -5.212, 14.879], [-6.429, -10.652, 14.879], [-2.084, -4.78, 15.036], [-2.567, -10.212, 15.008], [-7.637, -4.532, 15.582], [-8.15, -10.005, 15.571], [-2.621, -3.235, 15.803], [-3.123, -8.702, 15.847], [-5.504, -1.319, 15.893], [-6.027, -6.776, 15.844], [-6.508, -6.999, 18.083], [-8.674, -8.968, 18.065], [-8.359, -11.894, 18.044], [-6.915, -4.022, 18.05], [-11.306, -7.967, 18.03], [-10.94, -10.962, 18.014], [-10.514, -13.85, 18.044], [-9.171, -6.006, 17.947], [-6.034, -9.913, 18.11], [-13.199, -12.901, 18.055], [-11.756, -4.988, 18.024], [-5.96, -5.397, 20.352], [-8.172, -7.368, 20.337], [-7.75, -10.351, 20.371], [-7.351, -13.307, 20.347], [-10.806, -6.397, 20.343], [-10.38, -9.362, 20.357], [-9.977, -12.339, 20.358], [-8.609, -4.426, 20.331], [-12.99, -8.338, 20.366], [-12.602, -11.349, 20.365], [-12.191, -14.283, 20.346], [-5.412, -3.829, 22.665], [-7.626, -5.805, 22.665], [-7.209, -8.77, 22.665], [-6.792, -11.734, 22.665], [-10.259, -4.817, 22.665], [-9.841, -7.782, 22.665], [-9.424, -10.746, 22.665], [-9.006, -13.711, 22.665], [-12.473, -6.794, 22.665], [-12.056, -9.758, 22.665], [-11.639, -12.723, 22.665], [-6.61, -7.123, 25.018], [-8.825, -9.099, 25.018], [-8.407, -12.064, 25.018], [-7.027, -4.158, 25.018], [-11.457, -8.111, 25.018], [-11.04, -11.076, 25.018], [-10.622, -14.04, 25.018], [-9.242, -6.135, 25.018], [-6.192, -10.087, 25.018], [-13.254, -13.052, 25.018], [-11.874, -5.147, 25.018]]}, "notes_on_the_results": {"warnings": ["The interface on the other reconstruction lies within 0.1 J/m² of this one, which is too near to tell which would form. It has a height of 2.23 Å. It has a barrier of 1.52 eV.", "The film lies on a reconstruction that, when bare, is 0.20 J/m² above the other. The work to part assumes that the face has time to rebuild as it's bared, and would be 0.69 J/m² if it hadn't.", "The face's reconstructions come from short searches, so the film or the bare face may prefer yet another."], "why_null": "work_to_part_by_PET_MAD_J_per_m2 and given_back_as_sides_relax_J_per_m2 weren't calculated for the slabs that give the work to part."}, "run_times": ["search of a film's placings with PET-MAD (124 atoms): 80 s on 16 vCPUs (Intel Xeon).", "r²SCAN+rVV10 relaxation of a slab, 5 runs (44 to 124 atoms): 68 to 1,218 s each on 16 vCPUs (AMD EPYC, Intel Xeon).", "r²SCAN+rVV10 single point of a bare slab, 2 runs (80 atoms): 43 to 59 s each on 16 vCPUs (AMD EPYC).", "r²SCAN+rVV10 single point of a bare film in the DFT code, 2 runs (44 atoms): 62 to 114 s each on 16 vCPUs (Intel Xeon).", "r²SCAN+rVV10 single point of a joined cell, 2 runs (124 atoms): 194 to 359 s each on 16 vCPUs (Intel Xeon).", "r²SCAN+rVV10 single point of a crystal (10 atoms): 14 s on 16 vCPUs (Intel Xeon).", "HSE06 single point of a crystal (10 atoms): 11 s on 16 vCPUs (AMD EPYC).", "search of a film's placings with PET-MAD (124 atoms): 63 s on 16 vCPUs (Intel Xeon).", "r²SCAN+rVV10 relaxation of a joined cell (124 atoms): 406 s on 16 vCPUs (AMD EPYC).", "r²SCAN+rVV10 relaxation of a bare slab, 2 runs (80 atoms): 399 to 453 s each on 16 vCPUs (AMD EPYC, Intel Xeon).", "r²SCAN+rVV10 relaxation of a bare film in the DFT code, 2 runs (44 atoms): 99 to 195 s each on 16 vCPUs (AMD EPYC, Intel Xeon)."]}